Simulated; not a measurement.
{"formula": "KGdMo2O8", "space_group": "P-1", "property": "electric field gradients and quadrupole couplings", "method": {"name": "r²SCAN", "program": "dft", "known_error": "In our tests on 74 crystals, none a known magnet or with a U, 83 quadrupole couplings lay typically 10% from the measured ones, but small ones can be far off, and in four salts with nearly degenerate d orbitals Fe's Mössbauer splittings were mostly 1.6 to 3 times too large."}, "notes": ["The gradients are for atoms at rest. Vzz is the tensor's principal value of largest size. A coupling is the size of eQVzz/h, for the isotope's tabulated quadrupole moment Q (Stone, IAEA, INDC(NDS)-0833, 2021). A site's number counts its element's sites in the structure's order.", "Spin–orbit coupling is left out, which can move the gradients at and beside Gd. In our tests it moved some heavy elements' by next to nothing, and Bi's in Bi₂Se₃ by over half.", "The gradient at Gd is less sure than the known error says: in our tests on three metals, Gd's was 0.4 to 1.6 times the measured one.", "The gradients are those of the magnetic state, whose order, uneven filling of the orbitals or slight distortion can give a site a gradient or an asymmetry that the structure's symmetry forbids. Where it makes a site's atoms differ, the largest is given. An NQR line leaves out the hyperfine field of that order, which would split it.", "The remaining notes are on the crystal's structure and ground state.", "In a wide-gap oxide of Ti, V, Nb, Ta, Mo or W, the gap in r²SCAN is typically 0 to 15% below the measured edge of absorption, by our tests.", "r²SCAN can choose the wrong magnetic order, or give one to a crystal that really has none."], "caution": "Some of these results are doubtful; see the notes after them.", "structure": {"cell": {"a": 5.286, "b": 6.914, "c": 10.677, "alpha": 93.98, "beta": 103, "gamma": 112.46}, "sites": [["K", "2i", 0.19, 0.3055, 0.0567], ["Gd", "2i", 0.3075, 0.1866, 0.4382], ["Mo", "2i", 0.0424, 0.4279, 0.6714], ["Mo", "2i", 0.4249, 0.0618, 0.7832], ["O", "2i", 0.0544, 0.3573, 0.306], ["O", "2i", 0.175, 0.0595, 0.6295], ["O", "2i", 0.2387, 0.4102, 0.8185], ["O", "2i", 0.2544, 1.0018, 0.9042], ["O", "2i", 0.2727, 0.8124, 0.4147], ["O", "2i", 0.2827, 0.4831, 0.5679], ["O", "2i", 0.2882, 0.6945, 0.1579], ["O", "2i", 0.4301, 0.1267, 0.2493]], "relaxed_in": "r²SCAN", "starting_structure": "a calculated one from the Materials Project"}, "values": {"sites": {"K": {"Vzz_1e21_V_per_m2": 1.38, "asymmetry": 0.38, "Vzz_axis": "at 57° to its shortest bond (to O)", "isotope": "39K", "quadrupole_coupling_size_MHz": 2.01, "highest_NQR_line_MHz": 1.03}, "Gd": {"Vzz_1e21_V_per_m2": -5.53, "asymmetry": 0.62, "isotope": "155Gd", "quadrupole_coupling_size_MHz": 170, "highest_NQR_line_MHz": 90.2}, "Mo1": {"Vzz_1e21_V_per_m2": -6.22, "asymmetry": 0.83, "isotope": "95Mo", "quadrupole_coupling_size_MHz": 3.31, "highest_NQR_line_MHz": 0.899}, "Mo2": {"Vzz_1e21_V_per_m2": 3.85, "asymmetry": 0.5, "isotope": "95Mo", "quadrupole_coupling_size_MHz": 2.05, "highest_NQR_line_MHz": 0.587}, "O1": {"Vzz_1e21_V_per_m2": -3.28, "asymmetry": 0.82, "isotope": "17O", "quadrupole_coupling_size_MHz": 2.03, "highest_NQR_line_MHz": 0.554}, "O2": {"Vzz_1e21_V_per_m2": 3.36, "asymmetry": 0.21, "isotope": "17O", "quadrupole_coupling_size_MHz": 2.08, "highest_NQR_line_MHz": 0.619}, "O3": {"Vzz_1e21_V_per_m2": 1.51, "asymmetry": 0.72, "isotope": "17O", "quadrupole_coupling_size_MHz": 0.937, "highest_NQR_line_MHz": 0.26}, "O4": {"Vzz_1e21_V_per_m2": -2.15, "asymmetry": 0.45, "isotope": "17O", "quadrupole_coupling_size_MHz": 1.33, "highest_NQR_line_MHz": 0.386}, "O5": {"Vzz_1e21_V_per_m2": 3.59, "asymmetry": 0.26, "isotope": "17O", "quadrupole_coupling_size_MHz": 2.22, "highest_NQR_line_MHz": 0.659}, "O6": {"Vzz_1e21_V_per_m2": 3.36, "asymmetry": 0.91, "isotope": "17O", "quadrupole_coupling_size_MHz": 2.08, "highest_NQR_line_MHz": 0.558}, "O7": {"Vzz_1e21_V_per_m2": -2.39, "asymmetry": 0.39, "isotope": "17O", "quadrupole_coupling_size_MHz": 1.48, "highest_NQR_line_MHz": 0.433}, "O8": {"Vzz_1e21_V_per_m2": 2.96, "asymmetry": 0.94, "isotope": "17O", "quadrupole_coupling_size_MHz": 1.83, "highest_NQR_line_MHz": 0.489}}}, "ground_state": {"method": "r²SCAN", "program": "dft", "energy_above_hull_meV_per_atom": 0, "magnetic_order": "antiferromagnetic", "kind_of_order_is_decided_in_this_method": false}, "notes_on_the_results": {"notes": ["Where the asymmetry is near 1, Vzz's sign and axis say little.", "The remaining notes are on the crystal's structure and ground state.", "The magnetic order is undecided, since the lowest states are too close to rank with confidence."]}, "run_times": {"this_property": ["r²SCAN single point with electric field gradients (24 atoms, 126 k-points, spin-polarised): 2.4 min on 16 vCPUs (AMD EPYC)."]}}